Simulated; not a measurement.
{"formula": "PrRh6Ge4", "space_group": "P-6m2", "property": "Bader charges", "method": {"name": "r²SCAN, with Bader's analysis of the density", "program": "our DFT code", "known_error": "In our tests on ten compounds of lanthanides with 4f in the core, our DFT code's charge on the lanthanide was 0.03 to 0.08 e higher than VASP's, and no other element's differed by more."}, "notes": ["Sites are numbered by element in the order of the structure's list, and are given only where an element's atoms differ by 0.05 e or more.", "A Bader charge is not an oxidation state: in a salt it's usually smaller, and in an alloy it also counts how the atoms share the space.", "Our own script averages the atoms' charges, and gives any maximum of the density on a bond between two like atoms of a non-metal or metalloid to those atoms.", "Electrons between the atoms, as in an electride, count as an atom's unless the density has a maximum there.", "The remaining notes are on the crystal's structure and ground state.", "Pr is calculated as trivalent, with its 4f electrons held in the core, so their moment and levels are left out. Its PAW file is pslibrary's, regenerated with an added f projector that was set by agreement with VASP."], "structure": {"cell": {"a": 7.165, "c": 3.871}, "sites": [["Pr", "1a", 0, 0, 0], ["Rh", "3j", 0.5331, 0.4669, 0], ["Rh", "3k", 0.2012, 0.7988, 0.5], ["Ge", "1c", "1/3", "2/3", 0], ["Ge", "3k", 0.8009, 0.1991, 0.5]], "relaxed_in": "r²SCAN", "starting_structure": "a calculated one from the Materials Project"}, "values": {"mean_charges_e": {"Pr": 1.64, "Rh": -0.45, "Ge": 0.26}, "charges_of_unlike_sites_e": {"Rh1": -0.39, "Rh2": -0.51, "Ge1": 0.47, "Ge2": 0.19}, "mean_basin_volumes_Å3": {"Pr": 18.7, "Rh": 16.7, "Ge": 13.4}}, "ground_state": {"method": "r²SCAN", "program": "our DFT code", "energy_above_hull_meV_per_atom": 0, "magnetic_order_without_4f_moments": "none"}, "run_times": {"this_property": ["Our DFT code, r²SCAN single point with Bader charges (11 atoms, 637 k-points): 56 s on 4 vCPUs (AMD EPYC)."]}}